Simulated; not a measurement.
{"formula": "Y2O2S", "space_group": "P-3m1", "property": "elastic stiffness", "method": {"name": "r²SCAN, from the stresses under strains of about 1% with the atoms relaxed, at 0 K", "program": "dft", "known_error": "In our tests of r²SCAN on semiconductors and insulators without moments, the bulk modulus was typically 6% from the measured one (167 crystals), and the shear modulus 4%, mostly too high (57)."}, "notes": ["The constants are the independent ones, in Voigt's notation, with x along a and y in the plane of a and b.", "The first three moduli are a polycrystal's, as Hill's means of Reuss's and Voigt's bounds, and they give the sound speeds and the Debye temperature. The hydrostatic bulk modulus is a single crystal's, in the limit of zero pressure. The minimum conductivity is Cahill's estimate of what vibrations alone would carry in the same solid fully disordered, at high temperature, and isn't the crystal's.", "An elastically stable crystal can still have unstable vibrations.", "The remaining notes are on the crystal's structure and ground state.", "The gap in r²SCAN is typically 20 to 30% too narrow, by our tests."], "values": {"bulk_modulus_GPa": 127, "shear_modulus_GPa": 70.7, "young_modulus_GPa": 179, "poisson_ratio": 0.26, "elastically_stable": true, "elastic_constants_GPa": {"C11": 215, "C12": 91.6, "C13": 79.0, "C33": 211, "C44": 82.6, "C14": 5.8}, "density_g_per_cm3": 4.89, "hydrostatic_bulk_modulus_GPa": 126, "bulk_modulus_bounds_GPa": [126, 127], "shear_modulus_bounds_GPa": [69.9, 71.5], "universal_anisotropy_index": 0.12, "bulk_over_shear_modulus": 1.79, "young_moduli_along_x_y_z_GPa": [164, 164, 170], "linear_compressibilities_along_x_y_z_per_TPa": [2.53, 2.53, 2.86], "longitudinal_sound_speed_km_per_s": 6.72, "transverse_sound_speed_km_per_s": 3.8, "mean_sound_speed_km_per_s": 4.23, "debye_temperature_K": 495, "minimum_lattice_thermal_conductivity_W_per_m_K": 1.2}, "measured": ["Measured: density 4.9 g/cm³ (Tb-activated phosphor).", "Measured: density 4.86 g/cm³ (trigonal, 293 K).", "Measured: density 4.9 g/cm³ (hexagonal)."], "structure": {"cell": {"a": 3.792, "c": 6.6}, "sites": [["Y", "2d", "1/3", "2/3", 0.2831], ["O", "2d", "1/3", "2/3", 0.6292], ["S", "1a", 0, 0, 0]], "relaxed_in": "r²SCAN", "starting_structure": "a calculated one from the Materials Project"}, "ground_state": {"method": "r²SCAN", "program": "dft", "energy_above_hull_meV_per_atom": 0, "magnetic_order": "none"}, "run_times": {"this_property": ["r²SCAN relaxation in a fixed cell for the elastic constants, 4 runs (5 atoms, 288 k-points, 4 steps): 8 to 19 s each on 4 vCPUs, summing to 45 s."]}}